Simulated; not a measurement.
{"formula": "BaBiIO6", "space_group": "P312", "property": "relaxed structure and formation energy", "method": {"name": "r²SCAN", "program": "dft", "known_error": "On oxides and halides in our tests, it missed measured formation enthalpies by 0.07 eV per atom and volumes by 1% on average. Its competing phases and elements may have used any of our builds. Put on one zero, their energies agreed within 0.13 meV per atom in nine of ten, but about one magnetic run in fifty ended in another state."}, "notes": ["A learned potential took the relaxation's first steps, and DFT finished it. No distortion of lower symmetry was looked for, except any that an order of spins or orbitals brings, so the crystal may be unstable against one.", "The values with spin–orbit coupling rest on a further run, with no atom moved. All the others leave it out. In our tests on four compounds of Pb, formation energies lay 0.12 eV per atom below measured enthalpies on average without the coupling, and 0.03 below with it.", "The hull is built from a list of measured and predicted phases of these elements, in the same method. Most of those were relaxed by a learned potential and then loosely by DFT, which in a few left the potential's cell as it was.", "Without spin–orbit coupling, which lowers free atoms of Tl, Pb, Bi and Po, the cohesive energy is too high.", "The formation energy is relative to bcc Ba, rhombohedral Bi, solid I₂ and O₂ molecules.", "Our list of phases has no other structure of this formula, so none was compared.", "With spin–orbit coupling a gap in r²SCAN is usually too narrow, so it needn't be nearer the real one than the gap without."], "values": {"formation_energy_eV_per_atom": -1.309, "energy_above_hull_meV_per_atom": 32, "cohesive_energy_eV_per_atom": 3.82, "band_gap_eV": 3.19, "gap_is_direct": true, "least_direct_gap_eV": 3.19, "density_g_per_cm3": 6.01, "volume_Å3_per_atom": 17.47, "magnetic_order": "none", "formation_energy_with_spin_orbit_eV_per_atom": -1.243, "band_gap_with_spin_orbit_eV": 2.95, "least_direct_gap_with_spin_orbit_eV": 2.95, "dimensions_of_bonding": 3, "is_polar": false, "nearest_neighbours_Å": {"I–O": 1.89, "Bi–O": 2.36, "Ba–O": 2.73}, "neighbours": {"Ba": "6 O at 2.73 Å [BaO₆ octahedron, angles 84 to 102°]", "Bi": "6 O at 2.36 Å", "I": "6 O at 1.89 Å [IO₆ octahedron]", "O": "1 I at 1.89 Å, 1 Bi at 2.36 Å (I–O–Bi 103°) and 1 Ba at 2.73 Å"}, "lowest_mixture_of_other_formulas": [{"formula": "Ba(IO3)2", "space_group": "C2/c", "share_of_atoms": 0.375, "formation_energy_eV_per_atom": -1.139, "structure_is_from": "the Materials Project"}, {"formula": "BiO2", "space_group": "C2/c", "share_of_atoms": 0.333, "formation_energy_eV_per_atom": -1.1, "structure_is_from": "the Materials Project"}, {"formula": "Ba5I2O12", "space_group": "Pnma", "share_of_atoms": 0.264, "formation_energy_eV_per_atom": -2.07, "structure_is_from": "the Materials Project"}, {"formula": "O2", "space_group": "C2/m", "share_of_atoms": 0.028, "formation_energy_eV_per_atom": -0.028, "structure_is_from": "the Materials Project"}], "energy_above_that_mixture_meV_per_atom": 32}, "structure": {"cell": {"a": 5.776, "c": 5.441}, "sites": [["Ba", "1a", 0, 0, 0], ["Bi", "1d", "1/3", "2/3", 0.5], ["I", "1f", "2/3", "1/3", 0.5], ["O", "6l", 0.4042, 0.0593, 0.6995]], "relaxed_in": "r²SCAN", "before_relaxation": {"source": "a calculated one from the Alexandria database", "space_group": "P312", "cell": {"a": 5.824, "c": 5.539}, "sites": [["Ba", "1a", 0, 0, 0], ["Bi", "1d", "1/3", "2/3", 0.5], ["I", "1f", "2/3", "1/3", 0.5], ["O", "6l", 0.4038, 0.0576, 0.6992]]}}, "notes_on_the_results": {"notes": ["Through its 6 O, Ba shares corners with 6 Bi and 6 I. Through its 6 O, Bi shares edges with 3 I, and corners with 6 Ba. Through its 6 O, I shares edges with 3 Bi, and corners with 6 Ba.", "The relaxed crystal is itself among the listed phases, one from Alexandria.", "No moments survive from a start with parallel spins.", "The band gap is direct, at a point near k = (0.33, 0.33, 0.33). Here k is in the reciprocal axes of the conventional cell.", "Without spin–orbit coupling, a wide gap in r²SCAN of an oxide of Bi is typically within about 10% of the measured edge of absorption."]}, "run_times": {"relaxation_and_ground_state": ["The learned potential PET-MAD, first guess at the structure, which DFT may not use (9 atoms): 17 s on 4 vCPUs (AMD EPYC).", "r²SCAN single point, 3 runs (9 atoms): from 10 s (4×4×4 k-mesh) to 17 s (7×7×7 k-mesh) on 4 vCPUs (Intel Xeon), summing to 42 s.", "r²SCAN relaxation (9 atoms, 80 k-points, 6 steps): 17 s on 4 vCPUs (Intel Xeon).", "r²SCAN single point with band energies, 3 runs (9 atoms, 80 k-points): from 15 s (bands at 28 k-points) to 24 s (bands at 67 k-points) on 4 vCPUs (Intel Xeon), summing to 57 s.", "r²SCAN+SOC single point with band energies (9 atoms, 4×4×4 k-mesh, bands at 11 k-points): 23 s on 4 vCPUs (Intel Xeon).", "r²SCAN+SOC single point with band energies (9 atoms, 4×4×4 k-mesh, with a search for the band edges over many further k-points): 14 s on 16 vCPUs (Intel Xeon).", "Together these used 14 vCPU-minutes."]}}